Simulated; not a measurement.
{"formula": "HfNbPt4", "space_group": "C2/m", "property": "electric field gradients and quadrupole couplings", "method": {"name": "r²SCAN", "program": "dft", "known_error": "These runs use's own PAW data, which differ from the ground state's."}, "notes": ["The gradients are for atoms at rest. Vzz is the tensor's principal value of largest size. A coupling is the size of eQVzz/h, for the isotope's tabulated quadrupole moment Q (Stone, IAEA, INDC(NDS)-0833, 2021). A site's number counts its element's sites in the structure's order.", "Spin–orbit coupling is left out, which can move the gradients at and beside Hf and Pt. In our tests it moved some heavy elements' by next to nothing, and Bi's in Bi₂Se₃ by over half."], "caution": "Some of these results are doubtful; see the notes after them.", "values": {"sites": {"Hf": {"Vzz_1e21_V_per_m2": -2.68, "asymmetry": 0.09, "isotope": "177Hf", "quadrupole_coupling_size_MHz": 219, "highest_NQR_line_MHz": 46.8}, "Nb": {"Vzz_1e21_V_per_m2": 1.38, "asymmetry": 0.46, "isotope": "93Nb", "quadrupole_coupling_size_MHz": 10.6, "highest_NQR_line_MHz": 1.74}, "Pt1": {"Vzz_1e21_V_per_m2": -25.4, "asymmetry": 0.08, "Vzz_axis": "along its bonds to Hf and Pt"}, "Pt2": {"Vzz_1e21_V_per_m2": -21.6, "asymmetry": 0.04, "Vzz_axis": "along its bonds to Nb and Pt"}}}, "structure": {"cell": {"a": 9.203, "b": 3.426, "c": 6.844, "beta": 111.83}, "sites": [["Hf", "2a", 0, 0, 0], ["Nb", "2c", 0, 0, 0.5], ["Pt", "4i", 0.3379, 0, 0.1777], ["Pt", "4i", 0.3405, 0, 0.6628]], "relaxed_in": "r²SCAN", "starting_structure": "a calculated one from the Alexandria database"}, "ground_state": {"method": "r²SCAN", "program": "dft", "energy_above_hull_meV_per_atom": 58, "magnetic_order": "none"}, "notes_on_the_results": {"notes": ["By Löwdin's projections in the DFT code, Pt1's d orbitals hold 8.98 electrons, and dxy + dx²−y² − (dxz + dyz)/2 − dz² is −0.01, with z along the axis of Vzz; Pt2's d orbitals hold 8.96 electrons, and dxy + dx²−y² − (dxz + dyz)/2 − dz² is +0.02, with z along the axis of Vzz. These counts move charge from anions to cations, so they compare only between sites with like neighbours, and to about 0.03 electron. A positive imbalance makes Vzz more positive, but uneven p orbitals, which aren't counted, often outweigh it.", "The gradient at Pt1 and Pt2 is what is left of large parts that cancel.", "At Hf and Nb, a coarser mesh of k-points may change the gradient by up to a quarter, or by 0.04 × 10²¹ V/m² where it is small.", "We haven't compared a gradient at Pt1 and Pt2 with measurement, so the known error doesn't cover it."]}, "run_times": {"this_property": ["r²SCAN single point with electric field gradients (6 atoms, 3,888 k-points): 55 s on 16 vCPUs (Intel Xeon).", "r²SCAN single point with electric field gradients on a coarser k-mesh as a check (6 atoms, 1,920 k-points): 2.2 min on 4 vCPUs (Intel Xeon).", "r²SCAN single point (6 atoms, 972 k-points): 43 s on 4 vCPUs (AMD EPYC).", "Together these used 26 vCPU-minutes."]}}